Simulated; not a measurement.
{"formula": "Y3SiTe2", "space_group": "C2/c", "property": "plasma frequency and Fermi velocity", "method": {"name": "r²SCAN+rVV10", "program": "The DFT code and BoltzTraP2 26.3.1", "known_error": "In our tests on 28 metals, its plasma frequencies missed the measured ones by 13% in the median and were mostly too high, most of all in the magnets Fe and FeSn, at 1.7 and 2.6 times the measured."}, "notes": ["BoltzTraP2 interpolated the bands from 193 irreducible k-points. The sums over the Fermi surface are at 300 K, without spin–orbit coupling. The plasma frequency is Drude's, unscreened. All electrons are taken to have one mean free path λ, which isn't calculated. Correlations that make electrons heavier are left out."], "values": {"plasma_frequency_eV": 3.37, "rms_fermi_velocity_1e5_m_per_s": 6.16, "resistivity_times_mean_free_path_1e-16_ohm_m2": 27.9, "lowest_plasma_frequency_eV": 3.04, "highest_plasma_frequency_eV": 3.65, "resistivity_times_mean_free_path_along_best_axis_1e-16_ohm_m2": 23.6, "resistivity_times_mean_free_path_along_worst_axis_1e-16_ohm_m2": 33.6}, "structure": {"cell": {"a": 7.508, "b": 12.785, "c": 7.364, "beta": 109.68}, "sites": [["Y", "4c", 0.25, 0.25, 0], ["Y", "8f", 0.2155, 0.0733, 0.4952], ["Si", "4e", 0, 0.9104, 0.25], ["Te", "4e", 0, 0.259, 0.25], ["Te", "4e", 0, 0.5809, 0.25]], "relaxed_in": "r²SCAN+rVV10", "starting_structure": "a calculated one from the Alexandria database"}, "ground_state": {"method": "r²SCAN+rVV10", "program": "dft", "energy_above_hull_meV_per_atom": 20, "magnetic_order": "none"}, "notes_on_the_results": {"notes": ["The plasma frequency is 3.65 eV along b, 3.39 at 9° from the normal to the ab plane and 3.04 at 9° from a, with a root mean square of 3.37. On their own k-mesh, these sums have 0.32 states per eV and atom at the Fermi level.", "The resistivity times λ is 23.6 × 10⁻¹⁶ Ω m² along b, 28.4 at 4° from the normal to the ab plane and 33.6 at 4° from a, with a harmonic mean of 27.9.", "The remaining notes are on the crystal's structure and ground state.", "The crystal lies 20 meV per atom above another structure of this formula, one built by analogy with a form of Nd₃SiTe₂, in space group Fddd."]}, "run_times": {"this_property": ["r²SCAN+rVV10 single point with band energies, 3 runs (12 atoms, 135 k-points): from 15 s (bands at 78 k-points) to 22 s (bands at 193 k-points) on 16 vCPUs, summing to 56 s.", "BoltzTraP2, band interpolation and Boltzmann transport, 2 runs (12 atoms): 3 s (3 bands, 78 irreducible k-points) and 3 s (4 bands, 193 irreducible k-points) on 4 vCPUs (AMD EPYC).", "Together these used 15 vCPU-minutes."]}}